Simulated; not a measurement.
{"formula": "SrCu4S3", "space_group": "Cmcm", "property": "surface energy and band edges", "of": {"face": "(1 0 0)", "termination": "SrCu4S3, with SrCu4S3 at 1.94 Å beneath it as cut"}, "method": {"name": "r²SCAN on a slab", "program": "dft", "known_error": "In our r²SCAN tests on ten faces, ionisation energies were 0.8 eV too low on average and up to 1.7 (MgO and ZnO), and seven faces' affinities 0.4 eV off on average and up to 1.2; the surface energy is untested."}, "notes": ["The slab is bare and stoichiometric. A learned potential (PET-OMat) chose its cut and starting positions, from which r²SCAN relaxed it, with its middle held. A reconstruction may have been missed.", "The remaining notes are on the crystal's structure and ground state.", "r²SCAN puts Cu's and Ag's filled d levels too high, so such a compound's gap is typically 0.6 to 1.1 eV too narrow, and can close."], "structure": {"cell": {"a": 3.881, "b": 14.119, "c": 9.963}, "sites": [["Sr", "4c", 0, 0.2443, 0.25], ["Cu", "8f", 0, 0.0018, 0.6263], ["Cu", "8f", 0, 0.4055, 0.5168], ["S", "4c", 0, 0.5666, 0.25], ["S", "8f", 0, 0.1549, 0.5595]], "relaxed_in": "r²SCAN", "starting_structure": "a guess, made by putting other elements into another crystal's structure, and relaxing or resizing it with learned potentials", "slab": {"atoms": 144, "thickness_A": 17.5, "surface_cell": {"a": 9.96, "b": 14.12, "gamma": 90.0}}}, "values": {"surface_energy_J_per_m2": 0.63, "ionisation_energy_eV": 4.2, "electron_affinity_eV": 4.01, "gap_at_face_eV": 0.19, "tensile_surface_stress_averaged_over_directions_N_per_m": -0.4, "outer_atoms_move_out_from_slab_middle_A": {"Sr": -0.02, "Cu": {"least": -0.55, "greatest": -0.35}, "S": {"least": 0.06, "greatest": 0.22}}}, "ground_state": {"method": "r²SCAN", "program": "dft", "energy_above_hull_meV_per_atom": 32, "magnetic_order": "none"}, "notes_on_the_results": {"notes": ["HSE06 wasn't run on this slab, and so gives no band edges, but it gives the crystal a gap of 0.89 eV.", "The cut breaks 11.4 Cu–S (2.25 to 2.49 Å) and 8.5 Sr–S (3.06 to 3.17 Å) bonds per nm², besides 11.4 Cu–Cu (2.61 to 2.74 Å) contacts, for the two new faces together."]}, "run_times": {"this_property": ["The learned potential PET-OMat, first guess at the structure, which DFT may not use (16 atoms): 7 s on 4 vCPUs (AMD EPYC).", "The learned potential PET-OMat, screening and relaxations of candidate slabs, 4 runs (at most 128 atoms): from 1.9 min (1 face) to 24 min (14 faces) on 16 vCPUs (AMD EPYC), summing to 31 min.", "r²SCAN relaxation in a fixed cell, 9 runs (cell with vacuum): from 16 s (32 atoms, 18 k-points, 4 steps) to 2.6 min (144 atoms, 6 k-points, 6 steps) on 16 vCPUs, summing to 10 min.", "r²SCAN single point, 14 runs: from 18 s (32 atoms, 4×4×4 k-mesh) to 6.8 min (48 atoms, 112 k-points, cell with vacuum) on 16 vCPUs, summing to 24 min.", "r²SCAN single point, 4 runs: from 25 s (16 atoms, 128 k-points) to 75 s (32 atoms, 15 k-points, cell with vacuum) on 4 vCPUs (Intel Xeon), summing to 3.2 min.", "r²SCAN single point with band energies, 4 runs (cell with vacuum): from 63 s (48 atoms, 84 k-points, bands at 21 k-points) to 5.2 min (96 atoms, 16 k-points, bands at 20 k-points) on 16 vCPUs, summing to 12 min.", "r²SCAN single point with band energies, 2 runs (16 atoms, bands at 1 k-point): 19 s (81 k-points) and 22 s (80 k-points) on 4 vCPUs (Intel Xeon).", "HSE06 single point with band energies (16 atoms, 81 k-points, bands at 2 k-points): 23 s on 16 vCPUs (AMD EPYC).", "HSE06 single point (16 atoms, 81 k-points): 2.4 min on 16 vCPUs (AMD EPYC).", "HSE06 single point, 2 runs (32 atoms, cell with vacuum): 95 s (18 k-points) and 95 s (15 k-points) on 16 vCPUs (AMD EPYC).", "Together these used 23 vCPU-hours.", "These runs were for 4 cuts of its faces together."]}}